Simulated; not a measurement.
{"formula": "MgF2", "space_group": "Pbcn", "property": "band gap's change with temperature", "method": {"name": "the non-adiabatic theory of Allen, Heine and Cardona, with r²SCAN's electrons and harmonic phonons from displaced atoms in a supercell, and a learned potential's thermal expansion", "program": "VASP 6.6.1, with our DFT code for the Born charges, the electronic permittivity and the expansion's effect on the gap; UPET 0.3.1 for the learned potentials; phonopy 4.13.0 to test the phonons; and our own scripts for the force constants, the longest polar waves, Fröhlich's estimate and the expansion", "known_error": "In our tests on tetrahedral group IV, III–V and II–VI semiconductors, 12 slopes near 300 K were typically 12% off measurement, mostly too gentle, and 15 zero-point shifts 40% off (most against the values in Miglio et al., arXiv:2011.12765), mostly too large in size, but other crystals may err far more: in LiH the method missed nearly all of the gap's measured fall from 0 to 300 K."}, "notes": ["Each shift, and each change of the cell, is from the static crystal, whose atoms are at rest. A band edge's shift is positive upward in energy. The edges' wave vectors are the ground state's, and a real or warm crystal may order its valleys otherwise. Excitons, spin–orbit coupling and the phonons' anharmonicity are left out.", "The thermal expansion is by the quasi-harmonic approximation to first order, in the learned potential PET-OMAD, on a structure that the potential relaxed and DFT didn't. Its strains are put on the cell that is given, and DFT gives their effect on the gap.", "Such potentials' expansions are typically 10 to 20% off measurement, and sometimes far more, and they often err on which axis expands more.", "The phonons were calculated in one supercell, of 48 atoms and with one wave vector for its electrons, and interpolated to a mesh of 16×14×14, with a correction for longer polar waves.", "A broadening of the levels by 20 meV leaves the polar phonons' part of the slope unsure by about 20%, and usually too steep.", "Fröhlich's binding, αħω, is what the field of the polar phonons alone would give a carrier at its band edge, and is only for comparison. Its mass is the square of the mean of √m over directions and over the edge's bands, a polar phonon's energy from the edge.", "The gap at 300 K is the ground state's gap plus the shift, so it has that gap's error.", "The remaining notes are on the crystal's structure and ground state.", "The gap of a halide in r²SCAN is typically 25 to 35% too narrow, by our tests."], "caution": "Some of these results are doubtful; see the notes after them.", "values": {"slope_at_300_K_meV_per_K": -1.64, "zero_point_shift_meV": -1052, "shift_at_300_K_meV": -1295, "change_from_0_to_300_K_meV": -243, "band_gap_at_300_K_in_r²SCAN_eV": 6.98, "by_vibrations_at_a_fixed_lattice": {"slope_at_300_K_meV_per_K": -1.41, "zero_point_shift_meV": -969, "shift_at_300_K_meV": -1179}, "by_thermal_expansion": {"slope_at_300_K_meV_per_K": -0.23, "zero_point_shift_meV": -83, "shift_at_300_K_meV": -116}, "valence_edge_at_a_fixed_lattice": {"at": "Γ", "slope_at_300_K_meV_per_K": 0.94, "zero_point_shift_meV": 685, "shift_at_300_K_meV": 824}, "conduction_edge_at_a_fixed_lattice": {"at": "Γ", "slope_at_300_K_meV_per_K": -0.47, "zero_point_shift_meV": -284, "shift_at_300_K_meV": -355}, "frohlich_coupling": {"hole": 15, "electron": 3.4}, "frohlich_binding_meV": {"hole": 989, "electron": 228}, "frohlich_mass_m_e": {"hole": 10, "electron": 0.53}, "mean_electronic_permittivity": 2.0, "mean_static_permittivity": 5.3, "mean_polar_phonon_meV": 68, "mean_phonon_meV": 41, "rms_displacement_along_one_axis_pm": {"F": {"0 K": 5.8, "300 K": 8.8}, "Mg": {"0 K": 4.9, "300 K": 7.5}}, "volume_change_in_a_learned_potential_percent": {"0 K": 1.2, "300 K": 1.75}, "axes_change_at_300_K_in_a_learned_potential_percent": {"a": 0.81, "b": 0.46, "c": 0.48}}, "measured": ["Measured on MgF2 (P42/mnm): band gap 12.4 eV (reflectance).", "Measured on MgF2 (rutile, P42/mnm): electronic permittivity 1.9.", "Measured on MgF2 (P42/mnm): static permittivity 5.289 (powder, 300 K, capacitance at 1 kHz).", "Measured on MgF2 (P42/mnm): static permittivity 5.5."], "structure": {"cell": {"a": 4.582, "b": 5.554, "c": 5.045}, "sites": [["Mg", "4c", 0, 0.1565, 0.25], ["F", "8d", 0.2297, 0.1151, 0.5822]], "relaxed_in": "r²SCAN", "starting_structure": "a calculated one from the Materials Cloud three-dimensional crystals database, as copied in the data set Massive Atomic Diversity"}, "ground_state": {"method": "r²SCAN", "program": "our DFT code", "energy_above_hull_meV_per_atom": 7, "band_gap_eV": 8.27, "magnetic_order": "none"}, "notes_on_the_results": {"notes": ["A second learned potential, PET-MAD, gives its own expansion, likewise of a structure that it relaxed, which moves the gap by −91 meV at 0 K and −128 meV at 300 K, with a slope of −0.251 meV/K.", "Halving that mesh moves the shifts at 0 and 300 K by 34 and 33 meV, and the slope by 0.03 meV/K.", "Another valley lies close to the valence edge, and may shift differently.", "A hole couples so strongly that it may well trap itself, which this theory leaves out.", "In VASP's runs for the vibrations, the gap between the wave vectors of the ground state's edges is 8.25 eV before any shift.", "The remaining notes are on the crystal's structure and ground state.", "The crystal lies 7 meV per atom above another structure of this formula, one from the Materials Project in space group P4_2/mnm."]}, "run_times": {"this_property": ["Our DFT code, r²SCAN single point, 8 runs (12 atoms): from 3 s (72 k-points) to 10 s (300 k-points) on 4 vCPUs (AMD EPYC), summing to 62 s.", "Our DFT code, r²SCAN DFPT permittivity and Born charges with their ground state (12 atoms, 72 k-points, further k-points of its own for the field's response): 6 s on 16 vCPUs (AMD EPYC).", "The learned potential PET-OMAD, relaxation, and quasi-harmonic phonons in supercells (12-atom unit cell): 92 s on 4 vCPUs (AMD EPYC).", "Our DFT code, r²SCAN single point with band energies, 10 runs (12 atoms, 72 k-points): from 5 s to 8 s (both of those: bands at 66 k-points) on 4 vCPUs (AMD EPYC), summing to 65 s.", "The learned potential PET-MAD, relaxation, and quasi-harmonic phonons in supercells (12-atom unit cell): 2.4 min on 4 vCPUs (AMD EPYC)."]}}